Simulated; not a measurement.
{"property": "XPS core-level shifts at a defect", "host": "wurtzite GaN", "formula": "GaN", "space_group": "P6_3mc", "defect": "B on a site of Ga next to Sc on a site of Ga", "symbol": "B_Ga–Sc_Ga(0)", "charge": 0, "series": ["Core-level shifts of B in wurtzite GaN", "Core-level shifts of Sc in wurtzite GaN", "Core-level shifts of the host's atoms around a guest on a site of Ga next to Sc on a site of Ga in wurtzite GaN"], "method": "Every value is calculated by DFT, and not measured, in the plane-wave PAW program VASP 6.6.1. The cell has 156 sites, on a lattice from r²SCAN in our DFT code, with one mean-value k-point, a cutoff of 410 eV, a finer grid for the density than usual and the PAW files B_GW, Ga_d_GW, N and Sc_sv. The start is the lowest state of this charge in an earlier search of many sites, shapes and spins, in r²SCAN and HSE06. Its relaxation is in the meta-GGA r²SCAN, as a closed shell. That state's bonds, charges and core levels are used to choose at most three atoms, within 5.5 Å of the defect. On that structure, r²SCAN, the screened hybrid HSE06 and the GGA PBEsol give each one's binding energy as the difference of two total energies (ΔSCF), without and with a whole core hole. Its electron leaves the cell, the valence electrons relax, and the atoms and the other core electrons are held. The hole has no spin, and there is no spin–orbit coupling. Such an energy holds a constant of the PAW file, so only its shift is given, from a reference in the same supercell. Our own code aligns each cell with the perfect one by its far atoms' core levels, and takes out the potential of a charged defect's images, as Kumagai and Oba's point charges (Phys. Rev. B 89, 195205) in the crystal's calculated static permittivity. Bader charges are from critic2, with the smooth valence density summed in the whole density's basins, so they can differ from all-electron ones. The warm-ups start from neutral atoms' density, which in a charged cell draws a harmless warning from VASP's mixer (BRMIX).", "definitions": "A positive shift is to a higher binding energy. It's that between two peaks of one sample, with one Fermi level, in the limit of few defects. A defect that moves the Fermi level also moves all the peaks together, which isn't counted. A charged defect's own potential is counted, with no screening by free carriers or by a nearby defect of the other sign. The initial-state part is from the Kohn–Sham core level in the ground state, and the screening part is the rest, which is negative where the electrons screen the hole better than at the reference. The final state is the one that an SCF with a closed shell reached, and there are no satellites, widths or intensities. Few atoms lie beside a dilute defect, so a shift doesn't show that its peak could be seen. A small v is a vacancy.", "lab_check": "This method missed its lab check, whose mark was a mean miss of 25%. On 36 shifts of a host's atom with one or two known bonds changed, r²SCAN's mean miss was 0.63 eV, or 56% of the measured shifts' mean size (59% in HSE06 and 52% in PBEsol). Of the 34 that were measured at 0.3 eV or more, it gave 33 the right sign and 1 almost no shift, but it gave the smaller shift of Si–H in silicon the wrong sign. All are lines of O, C, Si, Ge or As, so no metal's line was checked, and none was measured at a lone defect in a bulk crystal. They are of the same bond at a surface, at an interface or in a film, where its strain, screening and charge differ. Our shift was too large in 13 of the 14 where our defect was charged (mostly O–H), and too small in 15 of the 22 where it was neutral. On 6 shifts between two forms of a guest, mostly in heavily doped or implanted samples, r²SCAN's mean miss was 2.55 eV (89%), with every sign right. Most of that miss is from two shifts in SiO₂ between forms of opposite charge, which it made about 2.5 times too large.", "known_error": "In our tests in r²SCAN, a cell about twice as large moved 35 shifts at 16 charged defects by a mean 0.02 eV (1.5% of their mean size) and at most 0.08, and 12 shifts at 6 neutral ones by a mean 0.04 eV (6%) and at most 0.15, at a deep defect in silicon. A cutoff of 600 eV with harder PAW files for the light elements moved 20 shifts by a mean 0.01 eV (0.7%). Like atoms' core levels in the perfect cells differ by up to 0.04 eV, and mostly by under 0.01, so a shift of under 0.1 eV means little. Searching 61 defects again, with three times the random moves, found a lower state at 7 of their 183 stable charges (4%).", "notes": ["In our test on one pair of gas molecules, the frozen core of this PAW file for B made the B 1s shift 7% larger than all-electron ΔSCF's in PySCF."], "lines": [{"line": "B 1s", "atom": "B1", "which": "the defect's own B", "neighbours_in_r²SCAN": "4 N at 1.61 to 1.74 Å", "Bader_charge_in_r²SCAN_e": 2.18, "against": "the line of B_Ga(0) in the same crystal", "shift_eV": {"r²SCAN": -0.07, "HSE06": -0.06, "PBEsol": -0.07}, "agreement_between_methods": "The three methods agree that it's within 0.1 eV of zero. They span 0.01 eV.", "parts_in_r²SCAN_eV": {"initial_state": -0.08, "screening": 0.01}, "alignment_and_images_included_in_r²SCAN_eV": 0.01, "reference_sites_in_r²SCAN": [{"neighbours": "4 N at 1.66 to 1.68 Å", "Bader_charge_e": 2.17}]}, {"line": "Sc 2p", "atom": "Sc2", "which": "the defect's own Sc", "neighbours_in_r²SCAN": "4 N at 2.05 to 2.10 Å", "Bader_charge_in_r²SCAN_e": 1.88, "against": "the line of Sc_Ga(0) in the same crystal", "shift_eV": {"r²SCAN": 0.11, "HSE06": 0.12, "PBEsol": 0.1}, "agreement_between_methods": "The three methods don't settle the sign, as at least one is within 0.1 eV of zero. They span 0.02 eV, or 18% of their mean size.", "parts_in_r²SCAN_eV": {"initial_state": 0.16, "screening": -0.05}, "alignment_and_images_included_in_r²SCAN_eV": -0.05, "reference_sites_in_r²SCAN": [{"neighbours": "4 N at 2.06 to 2.07 Å", "Bader_charge_e": 1.87}]}, {"line": "N 1s", "atom": "N3", "which": "the N whose bonds the defect changes most, or one of several such, which is on or near a site of its own, 1.6 Å from the nearest part of the defect", "neighbours_in_r²SCAN": "1 B at 1.61 Å, 2 Ga at 1.98 Å and 1 Sc at 2.10 Å", "Bader_charge_in_r²SCAN_e": -1.81, "against": "the line of N in the perfect crystal", "shift_eV": {"r²SCAN": -0.25, "HSE06": -0.25, "PBEsol": -0.25}, "agreement_between_methods": "The three methods agree on the sign. They span 0.00 eV, or 0% of their mean size.", "parts_in_r²SCAN_eV": {"initial_state": -0.36, "screening": 0.11}, "alignment_and_images_included_in_r²SCAN_eV": -0.04, "reference_sites_in_r²SCAN": [{"neighbours": "4 Ga at 1.95 Å", "Bader_charge_e": -1.61}]}], "structure_in_r²SCAN": {"shape": "One B lies on a 4-fold site of Ga, with 4 N at 1.61 to 1.74 Å. One Sc lies on a 4-fold site of Ga, with 4 N at 2.05 to 2.10 Å. Those two atoms are 3.08 Å apart.", "largest_force_eV_per_Å": 0.02, "triplet_above_the_closed_shell_at_this_structure_and_k_point_eV": 3.15, "nearest_and_most_shifted_atoms": {"columns": "atom, x, y and z (Å from the defect's middle), Bader charge (e), and initial-state shift (eV; B 1s, Ga 2p, N 1s and Sc 2p) from its own site in the perfect crystal, or for one of the defect's own atoms from its reference", "rows": ["B1 -0.001 0.929 -1.231 +2.18 -0.08", "Sc2 0.001 -0.929 1.231 +1.88 +0.16", "N3 -0.001 0.989 0.378 -1.81 -0.36", "N4 1.361 1.651 -1.808 -1.73 +0.21", "N5 -1.365 1.652 -1.807 -1.73 +0.21", "N6 0.000 -0.727 -1.753 -1.70 +0.30", "N7 1.687 -1.961 0.683 -1.66 -0.44", "N8 -1.686 -1.962 0.685 -1.66 -0.45", "N9 0.003 -0.984 3.328 -1.67 -0.34", "Ga10 1.539 3.558 -1.243 +1.60 +0.08", "Ga11 -1.550 3.558 -1.241 +1.60 +0.08", "Ga12 1.571 1.785 1.271 +1.59 +0.10", "Ga13 -1.572 1.786 1.274 +1.59 +0.10", "Ga14 -1.588 -1.855 -1.252 +1.59 +0.08", "Ga15 1.588 -1.854 -1.254 +1.59 +0.08", "Ga16 1.542 1.743 -3.787 +1.60 +0.05", "N17 -0.001 0.842 -4.505 -1.61 -0.13"]}, "references": {"B_Ga(0)": "One B lies on a 4-fold site of Ga, with 4 N at 1.66 to 1.68 Å.", "Sc_Ga(0)": "One Sc lies on a 4-fold site of Ga, with 4 N at 2.06 to 2.07 Å."}, "primitive_cell_Å": ["3.1839 0.0000 0.0000", "-1.5920 2.7574 0.0000", "0.0000 0.0000 5.1846"], "supercell_matrix": [[3, -1, 1], [-2, -3, 2], [1, -2, -2]], "nearest_image_Å": 12.6}, "run_times": ["r²SCAN relaxation in VASP, with core levels and a triplet's single point, 3 runs (156 atoms): 599 to 1,074 s each on 16 vCPUs (AMD EPYC).", "r²SCAN relaxation of the perfect cell in VASP, with core levels (156 atoms): 701 s on 16 vCPUs (AMD EPYC).", "r²SCAN single point in VASP, and its Bader charges in critic2, 4 runs (156 atoms): 518 to 880 s each on 16 vCPUs (AMD EPYC).", "r²SCAN single points without a core hole and with each, in VASP, from a semilocal warm-up, 4 runs (156 atoms): 958 to 3,024 s each on 16 vCPUs (AMD EPYC, Intel Xeon).", "HSE06 single point without a core hole, in VASP, from a semilocal warm-up, 4 runs (156 atoms): 2,788 to 3,535 s each on 16 vCPUs (AMD EPYC, Intel Xeon).", "HSE06 single point with a core hole, in VASP, from a semilocal warm-up, 6 runs (156 atoms): 1,786 to 3,535 s each on 16 vCPUs (AMD EPYC, Intel Xeon).", "PBEsol single points without a core hole and with each, in VASP, from a semilocal warm-up, 4 runs (156 atoms): 486 to 2,885 s each on 16 vCPUs (AMD EPYC).", "PBEsol single point without a core hole, in VASP, from a semilocal warm-up (156 atoms): 181 s on 16 vCPUs (Intel Xeon)."]}